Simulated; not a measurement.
{"fragment": "Al(dmap)", "formula": "AlC5H12NO", "abbreviations": {"dmap": "1-dimethylamino-2-propoxide, C5H12NO"}, "face": "η₂-CuAl(001)", "about": "Part of a network of reactions for the thermal atomic layer deposition of CuAl on itself. The slab was cut from the crystal at rev-vdW-DF2's lattice (a = 12.064, b = 4.085, c = 6.914 Å), and is 11.3 Å thick, with its lowest 70% of atoms held and Al and Cu outermost. That cell is monoclinic, with β = 124.9°. In rev-vdW-DF2 it had the lowest surface energy of 43 endings of 6 low-index faces that aren't polar, each in its smallest cell, at chemical potentials midway between those of the film's equilibria with its two neighbouring solids. In rev-vdW-DF2's tests of this slab with Cl, CO and an adatom, a finer k-mesh than the energies' moved an energy of adsorption by up to 0.02 eV (1.6%), a wider cell (where the site was the same) by 0.01 eV (1.1%), and more held layers by 0.05 eV (3.6%), where the percentages are of those energies' mean size. The film is taken to be this form of the crystal, though it may grow in another, or be amorphous.", "method": "Plane-wave PAW DFT. rev-vdW-DF2 made the structures and vibrations, from starts that learned potentials proposed, and r²SCAN+rVV10, optB88-vdW and RPBE are single points on those structures. optB88-vdW is close kin to rev-vdW-DF2, so their agreement shows little, and RPBE has no dispersion, so it binds large fragments too weakly. A star marks what is adsorbed. Each fragment is alone in its cell on a clean face, where a film that grows is crowded and rough. Energies are electronic, with no zero-point energy unless they say so. The slab is Al60Cu55, with its lowest 80 atoms held, in a cell of 1.23 nm² by 30 Å, with a dipole correction. Its k-mesh is 2×2 shifted for structures and 3×3 shifted for energies, which are extrapolated from a Gaussian smearing of 0.2 eV. Each energy had a search for lower electronic states. rev-vdW-DF2's also tested for a magnet, and the other methods have spin only where it found one. Free molecules and solids were relaxed in rev-vdW-DF2 too, in cells and meshes of their own, and each method has one cutoff for them and the slab. Atoms count as bonded within 1.22 times the sum of their covalent radii plus 0.1 Å, and hollows of different stacking aren't told apart. Wavenumbers are with the slab held still, so by the reduced mass the stretch of a bond to one of its atoms is too low, by up to about half where that atom is much the lighter.", "search": "The learned potential PET-MAD relaxed 112 starts, which were made by docking it at random sites. It then tried 96 changes to the lowest. Another learned potential relaxed 144 more starts. DFT relaxed 3 of the proposed structures.", "known_errors": ["Against 9 binding energies of H, O and small molecules on Ru, Rh and Ir, derived from measurements, the mean absolute error was 0.33 eV (29% of the mean size) in rev-vdW-DF2, 0.49 (43%) in r²SCAN+rVV10, 0.33 (29%) in optB88-vdW and 0.29 (25%) in RPBE. In rev-vdW-DF2, all of them were too strong. RPBE's error is mostly that of NH₃ and two alkanes, which it binds too weakly or not at all. In rev-vdW-DF2, 7 differences between them of over 0.2 eV (0.61 on average) were 25% off, and 100% had the right sign. So rev-vdW-DF2 missed our pass mark (0.2 eV and 25%, with differences under 50% off and 85% right in sign). Trends between faces are barely tested. No measured case had a halogen, a precursor or a large ligand, or was on Mo or a compound.", "In all 26 whole reactions that were checked against tabulated enthalpies (of metal halides, carbonyls and RuO₄), all four methods put the way from the gaseous precursor to the film too far uphill, by a mean 1.6 to 1.9 eV a molecule (47% to 57% of the mean size). Their spread doesn't show this error, and how it's shared among the steps is unknown.", "A random 75 early fragments were searched again, about three times as hard and from another seed. In rev-vdW-DF2 that found a state over 0.1 eV lower (3% of a mean formation energy) in 6 of them, by at most 0.8 eV. The larger ones among them had had about 50 to 65 starts on PET-MAD, where later ones have 112."], "formation_energy_eV": {"reaction": "Al(solid) + 5 CH4(g) + H2O(g) + NH3(g) → Al(dmap)* + 6.5 H2(g)", "rev-vdW-DF2": 2.02, "r²SCAN+rVV10": 2.45, "optB88-vdW": 1.72, "RPBE": 4.34, "range": "2.62 eV, 100% of their mean size (0.73 eV without RPBE)", "signs": "agree"}, "in_rev-vdW-DF2": {"bonded": "Al to 3 Al and 2 Cu; O to 1 Al", "bonds_to_the_slab_Å": {"Al1–Cu(s)": [2.49, 2.72], "Al1–Al(s)": [2.56, 2.6, 3.0], "O8–Al(s)": [1.9]}, "own_bonds_Å": {"C2–C6": 1.52, "Al1–O8": 1.87, "C6–O8": 1.44, "C6–C9": 1.53, "Al1–N12": 2.09, "C9–N12": 1.49, "N12–C13": 1.49, "N12–C17": 1.48}, "bader_charge_e": "not given, as its basins were doubtful", "work_function_eV": {"clean": 4.09, "with_it": 2.51}, "d_band_centre_of_the_bonded_atoms_when_clean_eV": -3.59, "largest_move_of_a_slab_atom_Å": 0.31, "poses_and_their_eV_above_it_on_the_structures_mesh": [["Al to 3 Al and 2 Cu; O to 1 Al", 0.0], ["Al to 3 Al and 2 Cu; O to 1 Al", 0.04]], "structure_Å": "Al1 0.00 0.00 1.47; C2 1.92 3.04 3.52; H3 2.36 3.04 4.53; H4 1.02 3.66 3.52; H5 2.65 3.49 2.83; C6 1.60 1.62 3.09; H7 2.53 1.03 3.01; O8 0.92 1.59 1.82; C9 0.62 0.96 4.07; H10 -0.26 1.62 4.17; H11 1.07 0.83 5.07; N12 0.14 -0.34 3.53; C13 1.12 -1.42 3.82; H14 2.11 -1.15 3.42; H15 0.79 -2.34 3.31; H16 1.18 -1.59 4.91; C17 -1.18 -0.71 4.09; H18 -1.91 0.08 3.85; H19 -1.11 -0.84 5.18; H20 -1.51 -1.64 3.62; Cu(s) 0.14 0.21 -1.23; Al(s) 1.38 2.29 0.11; Cu(s) -0.99 -1.72 -0.02; Al(s) -2.10 0.62 0.15; Al(s) 1.56 -1.55 0.07"}, "run_times": ["a search for a fragment's poses with the learned potential PET-MAD (135 atoms): 1,042 s on 16 vCPUs (AMD EPYC).", "relaxations with a learned potential, and not DFT (135 atoms): 35 s on one shared H100.", "rev-vdW-DF2 relaxation of a slab, 4 runs (115 to 135 atoms): 109 to 581 s each on 16 vCPUs (AMD EPYC, Intel Xeon).", "rev-vdW-DF2 single point on a slab, with a search for lower electronic states, 3 runs (115 to 135 atoms): 36 to 521 s each on 16 vCPUs (AMD EPYC).", "r²SCAN+rVV10 single point on a slab, with a search for lower electronic states, 2 runs (115 to 135 atoms): 228 to 557 s each on 16 vCPUs (AMD EPYC, Intel Xeon).", "optB88-vdW single point on a slab, with a search for lower electronic states, 2 runs (115 to 135 atoms): 135 to 220 s each on 16 vCPUs (Intel Xeon).", "RPBE single point on a slab, with a search for lower electronic states, 2 runs (115 to 135 atoms): 85 to 248 s each on 16 vCPUs (AMD EPYC, Intel Xeon).", "rev-vdW-DF2 force constants of an adsorbate by finite differences in the DFT code, 4 runs (135 atoms): 798 to 1,782 s each on 16 vCPUs (AMD EPYC, Intel Xeon)."]}